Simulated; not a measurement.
{"formula": "RbPtH2Cl8", "space_group": "P-1", "property": "magnetic ground state among collinear orders", "method": {"name": "r²SCAN+rVV10", "program": "dft", "known_error": "On insulators without a U in our tests, it told rightly whether a magnet has a net moment or is an antiferromagnet in 124 of 135, missed measured ordered moments by 0.4 μB on average, and gave an order to 9 of 22 that really have none. Its competing phases and elements may have used any of our builds. Put on one zero, their energies agreed within 0.13 meV per atom in nine of ten, but about one magnetic run in fifty ended in another state."}, "notes": ["The moments are spins alone, and a site's is that within a sphere whose radius is about 0.4 of its atom's shortest bond.", "A label such as Cl2 counts that element's sites, in the structure's order.", "The values with spin–orbit coupling rest on a further run, with no atom moved and the spins started along c. All the others leave it out.", "Where the moments lie on non-metals, the gap in r²SCAN+rVV10 can be far narrower than a hybrid functional's."], "caution": "Some of these results are doubtful; see the notes after them.", "structure": {"cell": {"a": 5.992, "b": 6.012, "c": 8.8, "alpha": 79.65, "beta": 84.28, "gamma": 65.71}, "sites": [["Rb", "1a", 0, 0, 0], ["Pt", "1b", 0, 0, 0.5], ["H", "2i", 0.1858, 0.3114, 0.1782], ["Cl", "2i", 0.1353, 0.6778, 0.705], ["Cl", "2i", 0.2773, 0.7473, 0.3338], ["Cl", "2i", 0.2762, 0.1478, 0.5584], ["Cl", "2i", 0.3377, 0.3243, 0.0604]], "relaxed_in": "r²SCAN+rVV10", "starting_structure": "a calculated one from the Alexandria database"}, "values": {"magnetic_order": "ferromagnetic", "kind_of_order_is_decided_in_this_method": false, "net_moment_μB_per_formula_unit": 1.0, "magnetisation_T": 0.041, "site_moments_μB": {"Pt": 0.09, "Cl2": 0.03, "Cl3": 0.31}, "with_spin_orbit": {"sizes_of_spin_moments_μB": {"Cl": {"from": 0.0, "to": 0.31}}, "net_spin_moment_μB_per_formula_unit": 0.98}, "without_it_on_the_same_k_points": {"sizes_of_spin_moments_μB": {"Cl": {"from": 0.0, "to": 0.31}}, "net_spin_moment_μB_per_formula_unit": 1.0}, "list_of_orders": [{"order": "spins opposed in none of the Cl3–Cl3 pairs at 4.19 Å, none at 4.62 Å and all at 8.13 Å", "energy_meV_per_magnetic_atom": 0.0}, {"order": "parallel spins", "energy_meV_per_magnetic_atom": 0}, {"order": "spins opposed in all of the Cl3–Cl3 pairs at 4.19 Å, none at 4.62 Å and all at 8.13 Å", "energy_meV_per_magnetic_atom": 0.1}, {"order": "spins opposed in all of the Cl3–Cl3 pairs at 4.19 Å, none at 4.62 Å and none at 8.13 Å", "energy_meV_per_magnetic_atom": 0.1}]}, "ground_state": {"method": "r²SCAN+rVV10", "program": "dft", "energy_above_hull_meV_per_atom": 72}, "notes_on_the_results": {"notes": ["A second start reached a lower form with another magnetic state, so the kind of order isn't decided.", "By their coarse meshes of k-points, the list's energies can be several meV off.", "The crystal's strongest bonds, judged by their lengths, formed layers before its relaxation, and now form a three-dimensional network.", "Started from a learned potential's guess instead, DFT relaxes the crystal into another form, with space group P-1 and 22.75 Å³ per atom, which is 15 meV per atom lower, and which the energy above the hull doesn't count. That form is antiferromagnetic, with moments of up to 0.29 μB within atomic spheres.", "The magnetic order is undecided, since the lowest states are too close to rank with confidence. One of them has opposed spins and no net moment, and the values are for another.", "This is the lowest state found from 22 collinear starts. The list's distances and energies, per magnetic atom, are from rougher runs with fewer k-points, on the structure relaxed from parallel spins. With the full k-points, and relaxed only where that promised a gain, the best other state lies within 0.1 meV per magnetic atom of it. In the rougher runs, an opposed order at +1.9 meV per magnetic atom has a gap in r²SCAN+rVV10 that is 0.11 eV wider than parallel spins'. The list leaves out further states, from +1.9 up. The atoms that count as magnetic here are 1/4 of the Cl."]}}